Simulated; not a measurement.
{"formula": "RhPt4", "space_group": "I4/m", "property": "surface energy and work function", "of": {"face": "(1 0 1)", "terminations": ["Pt, with Pt at 0.65 Å, Pt at 1.33 Å and Pt at 1.98 Å beneath it as cut", "Rh, with Pt at 0.67 Å beneath it as cut"]}, "method": {"name": "r²SCAN on a slab", "program": "dft", "known_error": "In our r²SCAN tests on four faces of Fe and Ni, work functions were 0.25 to 1.0 eV too low, and Fe's mean surface energy matched measurement; other magnets' are untested."}, "notes": ["The slab was started in the crystal's magnetic order, and no other was tried at the face.", "The surface stress is rough: in our test on one face of a metal, it went from 0.8 to 1.9 N/m with the mesh and the thickness.", "The moments are sizes, for each element's outermost atoms, however deep those lie. Each is within a sphere whose radius is about 0.4 of its atom's shortest bond, so a change in that bond at the face changes the value by that alone.", "The cut breaks 30.8 Pt–Pt (2.76 to 2.79 Å) and 26.4 Rh–Pt (2.77 Å) bonds per nm², for the two new faces together.", "The slab's two sides differ, so its energy and stress are their means, and any pair of numbers is in the order of the terminations.", "The slab is bare and stoichiometric. A learned potential (PET-OMat) chose its cut and starting positions, from which r²SCAN relaxed it, with its middle held. A reconstruction may have been missed, and no other thickness was tried.", "The values leave out spin–orbit coupling.", "The remaining notes are on the crystal's structure and ground state.", "The magnetic orders were compared without spin–orbit coupling, which is strong on Rh, and can change which is lowest.", "r²SCAN can give a metal moments that are too large, or that the real one lacks, and can choose the wrong order."], "values": {"mean_surface_energy_J_per_m2": 2.15, "work_function_eV": [5.33, 4.82], "mean_tensile_surface_stress_averaged_over_directions_N_per_m": 2.9, "outer_atoms_move_out_from_slab_middle_A": [{"Pt": -0.22}, {"Rh": -0.22}], "moment_within_spheres_of_topmost_atoms_μB": [{"Pt": 0.11, "Rh": 0.65}, {"Pt": 0.35, "Rh": 1.11}], "their_moment_within_spheres_in_the_crystal_μB": [{"Pt": 0.37, "Rh": 1.01}, {"Pt": 0.37, "Rh": 1.01}]}, "structure": {"cell": {"a": 6.2, "c": 3.917}, "sites": [["Rh", "2a", 0, 0, 0], ["Pt", "8h", 0.2011, 0.3985, 0]], "relaxed_in": "r²SCAN", "starting_structure": "a calculated one from the Alexandria database", "slab": {"atoms": 20, "thickness_A": 13.2, "surface_cell": {"a": 4.8, "b": 4.8, "gamma": 80.4}}}, "ground_state": {"method": "r²SCAN", "program": "dft", "energy_above_hull_meV_per_atom": 0, "magnetic_order": "ferromagnetic"}, "notes_on_the_results": {"notes": ["Another cut of this face gives 2.14 J/m²."]}, "run_times": {"this_property": ["The learned potential PET-OMat, first guess at the structure, which DFT may not use (5 atoms): 8 s on 4 vCPUs (Intel Xeon).", "The learned potential PET-OMat, screening and relaxations of candidate slabs, 3 runs (at most 96 atoms): from 26 s (1 face) to 1.7 min (15 faces) on 16 vCPUs, summing to 2.5 min.", "r²SCAN relaxation in a fixed cell, 6 runs (spin-polarised, cell with vacuum): from 75 s (15 atoms, 100 k-points, 5 steps) to 3.9 min (40 atoms, 32 k-points, 4 steps) on 16 vCPUs (Intel Xeon), summing to 15 min.", "r²SCAN single point, 10 runs (spin-polarised): from 36 s (5 atoms, 2,784 k-points) to 2.8 min (40 atoms, 72 k-points, cell with vacuum) on 16 vCPUs, summing to 17 min.", "Together these used 9.3 vCPU-hours.", "These runs were for 5 cuts of its faces together."]}}